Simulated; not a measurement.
{"formula": "Cs2BaNb2O7", "space_group": "C2/m", "property": "relaxed structure and formation energy", "method": {"name": "r²SCAN", "program": "dft", "known_error": "On oxides and halides in our tests, it missed measured formation enthalpies by 0.07 eV per atom and volumes by 1% on average. Its competing phases and elements may have used any of our builds. Put on one zero, their energies agreed within 0.13 meV per atom in nine of ten, but about one magnetic run in fifty ended in another state."}, "notes": ["A learned potential took the relaxation's first steps, and DFT finished it. No distortion of lower symmetry was looked for, except any that an order of spins or orbitals brings, so the crystal may be unstable against one.", "The hull is built from a list of measured and predicted phases of these elements, in the same method. Most of those were relaxed by a learned potential and then loosely by DFT, which in a few left the potential's cell as it was.", "In our tests the cohesive energies of 22 transition metals missed by 0.4 eV per atom on average, and a compound carries its elements' errors in proportion.", "A label such as O1 counts that element's sites, in the structure's order.", "The formation energy is relative to bcc Cs, bcc Ba, bcc Nb and O₂ molecules.", "Our list of phases has no other structure of this formula, so none was compared.", "The gap in r²SCAN is typically 20 to 30% too narrow, by our tests."], "structure": {"cell": {"a": 5.794, "b": 5.781, "c": 12.295, "beta": 103.34}, "sites": [["Cs", "4i", 0.1928, 0, 0.3811], ["Ba", "2a", 0, 0, 0], ["Nb", "4i", 0.3927, 0, 0.8217], ["O", "2b", 0, 0.5, 0], ["O", "4i", 0.3402, 0, 0.6687], ["O", "8j", 0.1741, 0.2482, 0.834]], "relaxed_in": "r²SCAN", "before_relaxation": {"source": "a calculated one from the Alexandria database", "space_group": "C2/m", "cell": {"a": 5.891, "b": 5.871, "c": 12.506, "beta": 103.18}, "sites": [["Cs", "4i", 0.1916, 0, 0.3769], ["Ba", "2a", 0, 0, 0], ["Nb", "4i", 0.3903, 0, 0.8229], ["O", "2b", 0, 0.5, 0], ["O", "4i", 0.3421, 0, 0.6697], ["O", "8j", 0.1754, 0.2479, 0.8351]]}}, "values": {"formation_energy_eV_per_atom": -2.834, "energy_above_hull_meV_per_atom": 0, "cohesive_energy_eV_per_atom": 5.85, "band_gap_eV": 2.46, "gap_is_direct": false, "least_direct_gap_eV": 2.92, "density_g_per_cm3": 5.81, "volume_Å3_per_atom": 16.7, "magnetic_order": "none", "dimensions_of_bonding": 3, "is_polar": false, "nearest_neighbours_Å": {"Nb–O": 1.84, "Ba–O": 2.84, "Cs–O": 2.91}, "neighbours": {"Cs": "9 O at 2.91 to 3.44 Å", "Ba": "12 O at 2.84 to 2.90 Å [BaO₁₂ cuboctahedron]", "Nb": "6 O at 1.84 to 2.16 Å [NbO₆ octahedron, uneven bonds, angles 84 to 97°]", "O1": "2 Nb at 2.14 Å (180° apart) and 4 Ba (2 at 2.89 and 2 at 2.90 Å)", "O2": "1 Nb at 1.84 Å and 5 Cs (4 at 2.91 to 3.01 and 1 at 3.44 Å)", "O3": "2 Nb at 1.94 and 2.16 Å (170° apart), 2 Ba at 2.84 and 2.86 Å and 2 Cs at 3.26 and 3.31 Å"}, "shortest_distances_of_other_pairs_Å": {"Ba–Nb": 3.5, "Cs–Nb": 3.72}, "lowest_mixture_of_other_formulas": [{"formula": "Ba5Nb4O15", "space_group": "P-3m1", "share_of_atoms": 0.4, "formation_energy_eV_per_atom": -3.21, "structure_is_from": "the Materials Project"}, {"formula": "CsNbO3", "space_group": "P2_1/c", "share_of_atoms": 0.333, "formation_energy_eV_per_atom": -2.732, "structure_is_from": "the Materials Project"}, {"formula": "Cs3NbO4", "space_group": "Pnma", "share_of_atoms": 0.267, "formation_energy_eV_per_atom": -2.375, "structure_is_from": "Alexandria"}], "energy_above_that_mixture_meV_per_atom": -6}, "notes_on_the_results": {"notes": ["Through its 12 O, Ba shares faces with 4 Ba and 8 Nb, and corners with 4 Ba. Through its 6 O, Nb shares faces with 4 Ba, and corners with 5 Nb (Nb–O–Nb 170 to 180°). That count leaves out Cs.", "The strongest bonds, judged by their lengths, form a three-dimensional network, which would be layers without the Cs–O bonds of 3.44 Å or more.", "The relaxed crystal is itself among the listed phases, one from Alexandria.", "No moments survive from a start with parallel spins.", "The band gap is indirect, from the zone-boundary point k = (0, 1, 0) to Γ. The least direct gap lies at the zone-boundary point k = (0, 0, 0.5). Here k is in the reciprocal axes of the conventional cell."]}, "run_times": {"relaxation_and_ground_state": ["The learned potential PET-MAD, first guess at the structure, which DFT may not use (12 atoms): 14 s on 4 vCPUs (AMD EPYC).", "r²SCAN single point (12 atoms, 48 k-points, spin-polarised): 15 s on 4 vCPUs (Intel Xeon 6975P-C).", "r²SCAN relaxation (12 atoms, 48 k-points, 8 steps): 15 s on 4 vCPUs (Intel Xeon 6975P-C).", "r²SCAN relaxation (12 atoms, 192 k-points, 2 steps): 10 s on 16 vCPUs (Intel Xeon Platinum 8488C).", "r²SCAN single point with band energies, 2 runs (12 atoms, 48 k-points): 7 s (bands at 26 k-points) and 25 s (bands at 106 k-points) on 4 vCPUs.", "Together these used 7.7 vCPU-minutes."]}}